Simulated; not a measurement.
{"formula": "NaAcNbN3", "space_group": "C2/c", "property": "electric field gradients and quadrupole couplings", "method": {"name": "r²SCAN", "program": "dft", "known_error": "In our tests on 74 crystals, 83 quadrupole couplings of various elements lay typically 10% from the measured ones, and within 25% four times in five, though small ones can be far off."}, "notes": ["The gradients are for atoms at rest. Vzz is the tensor's principal value of largest size. A coupling is the size of eQVzz/h, for the isotope's tabulated quadrupole moment Q (Stone, IAEA, INDC(NDS)-0833, 2021). A site's number counts its element's sites in the structure's order.", "We haven't compared a gradient at Ac with measurement, so the known error doesn't cover it.", "The values leave out spin–orbit coupling.", "The remaining notes are on the crystal's structure and ground state.", "The gap in r²SCAN is typically 20 to 30% too narrow, by our tests."], "caution": "Some of these results are doubtful; see the notes after them.", "structure": {"cell": {"a": 5.778, "b": 11.418, "c": 5.626, "beta": 102.73}, "sites": [["Na", "4e", 0, 0.0663, 0.25], ["Ac", "4e", 0, 0.7556, 0.25], ["Nb", "4e", 0, 0.4511, 0.25], ["N", "4e", 0, 0.2763, 0.25], ["N", "8f", 0.209, 0.4435, 0.9819]], "relaxed_in": "r²SCAN", "starting_structure": "a calculated one from the Alexandria database"}, "values": {"sites": {"Na": {"Vzz_1e21_V_per_m2": -1.23, "asymmetry": 0.89, "Vzz_axis": "towards a neighbouring N", "isotope": "23Na", "quadrupole_coupling_size_MHz": 3.09, "highest_NQR_line_MHz": 1.74}, "Ac": {"Vzz_1e21_V_per_m2": -8.4, "asymmetry": 0.29}, "Nb": {"Vzz_1e21_V_per_m2": 9.71, "asymmetry": 0.83, "isotope": "93Nb", "quadrupole_coupling_size_MHz": 75.1, "highest_NQR_line_MHz": 11.8}, "N1": {"Vzz_1e21_V_per_m2": 2.28, "asymmetry": 0.81, "isotope": "14N", "quadrupole_coupling_size_MHz": 1.13, "highest_NQR_line_MHz": 1.07}, "N2": {"Vzz_1e21_V_per_m2": 1.26, "asymmetry": 0.54, "isotope": "14N", "quadrupole_coupling_size_MHz": 0.623, "highest_NQR_line_MHz": 0.551}}}, "ground_state": {"method": "r²SCAN", "program": "dft", "energy_above_hull_meV_per_atom": 7, "magnetic_order": "none"}, "notes_on_the_results": {"notes": ["Where the asymmetry is near 1, Vzz's sign and axis say little."]}, "run_times": {"this_property": ["r²SCAN single point with electric field gradients (12 atoms, 240 k-points): 69 s on 4 vCPUs (Intel Xeon)."]}}